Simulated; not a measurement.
{"fragment": "SiH3Cl", "formula": "SiH3Cl", "covered_by": "Cl*, 7 in the cell, or 7.2 a nm²", "face": "CsCl-type RuSi(110)", "about": "Part of a network of reactions for the thermal atomic layer deposition of RuSi on itself. The slab was cut from the crystal at rev-vdW-DF2's lattice (a = 2.931 Å), and is 6.3 Å thick, with its lowest 50% of atoms held and Ru and Si outermost. In rev-vdW-DF2 it had the lowest surface energy of 8 endings of 5 low-index faces that aren't polar, each in its smallest cell, at chemical potentials midway between those of the film's equilibria with its two neighbouring solids. In rev-vdW-DF2's tests of this slab with Cl, CO and an adatom, a finer k-mesh than the energies' moved an energy of adsorption by up to 0.03 eV (1.5%), a wider cell (where the site was the same) by 0.02 eV (1.1%), and more held layers by 0.04 eV (2.2%), where the percentages are of those energies' mean size. The film is taken to be this form of the crystal, though it may grow in another, or be amorphous.", "method": "Plane-wave PAW DFT in our DFT code. rev-vdW-DF2 made the structures and vibrations, from starts that learned potentials proposed, and r²SCAN+rVV10, optB88-vdW and RPBE are single points on those structures. optB88-vdW is close kin to rev-vdW-DF2, so their agreement shows little. RPBE has no dispersion, so it binds large fragments too weakly, to the slab and to each other. A star marks what is adsorbed. Energies are electronic, with no zero-point energy unless they say so. PET-MAD ran with D3 dispersion. The slab is Ru32Si32, with its lowest 32 atoms held, in a cell of 0.97 nm² by 25 Å, with a dipole correction. Its k-mesh is 2×2 shifted for structures and 3×3 for energies, which are extrapolated from a Gaussian smearing of 0.2 eV. Each energy had a search for lower electronic states. rev-vdW-DF2's also tested for a magnet, and the other methods have spin only where it found one. In a bond or a structure the slab's atoms are marked (s) and the layer's (l), and z is from the slab's highest atom under the layer alone. Atoms count as bonded within 1.22 times the sum of their covalent radii plus 0.1 Å, and hollows of different stacking aren't told apart. Wavenumbers are with the slab held still, so by the reduced mass the stretch of a bond to one of its atoms is too low, by up to about half where that atom is much the lighter. The layer is held still too, so the stretch of a heavy atom's bond to one of its light atoms can be several times too low. The layer's copies are spectators, and whatever the equation names is added to them. Every structure has that same count, which stay whole on the slab but are arranged anew, and its energy is taken against the layer alone, as its own search arranged it, which needn't be the lowest way. What is added can squeeze the spectators into the rest of a small cell, which can cost more than on a wide face at this coverage. Only a metal atom that is added, bare or in a complex, may bond to spectators, and not if one of its ligands is their like. Any other bond to one counts as another species, and so as another step. Whether such a layer would form, or last at a process's temperature, isn't tested here.", "the_layer_alone_in_rev-vdW-DF2": {"copies_by_their_bonds": {"Cl to 1 Ru and 1 Si": 4, "Cl to 1 Ru": 1, "Cl to 2 Ru and 1 Si": 1, "Cl to 1 Si": 1}}, "known_errors": ["Against 9 binding energies of H, O and small molecules on Ru, Rh and Ir, derived from measurements, the mean absolute error was 0.33 eV (29% of the mean size) in rev-vdW-DF2, 0.49 (43%) in r²SCAN+rVV10, 0.33 (29%) in optB88-vdW and 0.29 (25%) in RPBE. In rev-vdW-DF2, all of them were too strong. RPBE's error is mostly that of NH₃ and two alkanes, which it binds too weakly or not at all. In rev-vdW-DF2, 7 differences between them of over 0.2 eV (0.61 on average) were 25% off, and 100% had the right sign. So rev-vdW-DF2 missed our pass mark (0.2 eV and 25%, with differences under 50% off and 85% right in sign). Trends between faces are barely tested. No measured case had a halogen, a precursor or a large ligand, or was on Mo or a compound.", "That check is of clean faces. Among spectators only two values were checked, water's binding among O on Ru and CO's barrier to burning among O on Rh (with 0.44 of a layer, against the measured 0.5), and the mean absolute error was 0.18 eV (20% of the mean size) in rev-vdW-DF2, 0.33 (37%) in r²SCAN+rVV10, 0.18 (21%) in optB88-vdW and 0.27 (30%) in RPBE. These are too few for a pass.", "A lower arrangement may exist. A fragment that is no step's reactant has seldom had such a start.", "Of 161 random states and tops on covered faces, a search twice as long from another seed found one lower by over 0.1 eV for 29 (18%), by 1.12 eV at most, and only a higher one for 25. It found one for 1 of the 2 that had none.", "In 14 random cases with no spin in the narrower cells, VASP's r²SCAN+rVV10 gave the saddles' heights over their two ends within 0.008 eV of this program's on average (1.0% of their mean size), and 0.04 eV at worst."], "search": "The learned potential PET-MAD relaxed 112 starts, and then 64 changes to the lowest. The starts brought the free molecule down onto the layer or into a hole in it, or took its poses from the clean face, so a lower form may lie behind a barrier. Some were set aside, as it broke up (2 starts). Another learned potential relaxed the lowest again. DFT relaxed 6 of the proposed structures.", "reaction": "SiH3Cl(g) → SiH3Cl*", "its_energy_eV": {"covered": {"rev-vdW-DF2": -0.88, "r²SCAN+rVV10": -0.92, "optB88-vdW": -0.74, "RPBE": 0.39, "range": "1.31 eV, 179% of their mean size (0.18 eV without RPBE)", "signs": "differ, but only by RPBE's"}, "clean": {"rev-vdW-DF2": -1.68, "r²SCAN+rVV10": -1.9, "optB88-vdW": -1.5, "RPBE": -0.93}}, "rise_from_the_clean_face_eV": {"rev-vdW-DF2": 0.8, "r²SCAN+rVV10": 0.97, "optB88-vdW": 0.75, "RPBE": 1.32, "range": "0.57 eV, 59% of their mean size (0.22 eV without RPBE)", "signs": "agree"}, "entrance": "PET-MAD pressed the molecule through the layer onto the slab and lifted it off in several ways, and DFT relaxed only the highest point of the lowest one or two, with the height of its centre held and springs that keep its bonds from stretching far, which can raise it. A point whose layer then moved by over 0.8 Å is passed over, so the easiest way in may be lower. It lay 4.9 Å from the slab, and at -0.22 eV against the free molecule in rev-vdW-DF2. So no clear barrier over the gas was seen, but the potential may hide one further in. The layer moved by up to 0.3 Å in that relaxation, so a point further in may lie higher.", "in_rev-vdW-DF2": {"bonded": "Si to 2 Ru; H to 1 Ru (×2)", "bonded_on_the_clean_face": "Si to 2 Ru; H to 1 Ru (×2)", "bonds_to_the_slab_Å": {"Si1–Ru(s)": [2.46, 2.53], "H2–Ru(s)": [1.71], "H4–Ru(s)": [1.67]}, "own_bonds_Å": {"Si1–H2": 1.72, "Si1–H3": 1.48, "Si1–H4": 1.71, "Si1–Cl5": 2.07}, "bader_charge_e": 0.15, "bader_charges_e": {"Si1": 2.21, "H2": -0.37, "H3": -0.61, "H4": -0.37, "Cl5": -0.71}, "work_function_eV": {"the_layer_alone": 5.92, "with_it": 5.92}, "wavenumbers_cm-1": "56 106 148 221 265 424 476 514 705 797 1055 1125 1636 1779 2218", "to_the_nearest_spectators_Å": ["H4–Cl(l) 2.51", "H2–Cl(l) 2.75", "Cl5–Cl(l) 3.24"], "structure_Å": "Si1 0.00 0.00 1.44; H2 1.12 1.28 1.12; H3 -1.04 0.71 2.21; H4 -0.84 -1.44 1.03; Cl5 1.07 -1.06 2.86; Ru(s) 0.94 1.08 -0.57; Ru(s) -0.79 -1.25 -0.62; Cl(l) -1.08 -3.86 1.65; Cl(l) 2.64 3.47 1.80; Cl(l) 3.78 -0.01 1.44"}, "doubts": ["Some of these results are doubtful; see the notes after them."], "notes_on_the_results": {"doubts": ["In rev-vdW-DF2 1 of 2 starts of SiH3Cl* on the clean face didn't stay as they were. The lowest of those became SiH2Cl* + H*, 0.56 eV above the given state, which may be short-lived.", "On PET-MAD 25 of 40 starts of SiH3Cl* on the clean face broke up, so it may split as it lands. Its state is only the lowest that stayed whole."]}, "run_times": ["a search for a fragment's layers with the learned potential PET-MAD (80 atoms): 1,948 s on 16 vCPUs (AMD EPYC).", "anneals by molecular dynamics, and relaxations with a learned potential, and not DFT (71 atoms): 162 s on one shared H100.", "relaxations with a learned potential, and not DFT, 2 runs (71 to 76 atoms): 2 s each on one shared H100.", "rev-vdW-DF2 relaxation of a slab in our DFT code, 11 runs (71 to 76 atoms): 49 to 588 s each on 16 vCPUs (AMD EPYC, Intel Xeon).", "rev-vdW-DF2 single point on a slab in our DFT code, with a search for lower electronic states, 6 runs (71 to 76 atoms): 20 to 400 s each on 16 vCPUs (AMD EPYC, Intel Xeon).", "a search for a fragment's poses with the learned potential PET-MAD (69 atoms): 256 s on 16 vCPUs (AMD EPYC).", "a search for a fragment's poses among spectators with the learned potential PET-MAD (76 atoms): 719 s on 16 vCPUs (Intel Xeon).", "r²SCAN+rVV10 single point on a slab in our DFT code, with a search for lower electronic states, 3 runs (71 to 76 atoms): 83 to 149 s each on 16 vCPUs (AMD EPYC, Intel Xeon).", "optB88-vdW single point on a slab in our DFT code, with a search for lower electronic states, 3 runs (71 to 76 atoms): 22 to 53 s each on 16 vCPUs (AMD EPYC).", "RPBE single point on a slab in our DFT code, with a search for lower electronic states, 3 runs (71 to 76 atoms): 23 to 79 s each on 16 vCPUs (AMD EPYC, Intel Xeon).", "rev-vdW-DF2 force constants of an adsorbate by finite differences in our DFT code (76 atoms): 757 s on 16 vCPUs (Intel Xeon).", "rev-vdW-DF2 relaxation with a molecule's height held in our DFT code, with the learned potential PET-MAD choosing the steps, 2 runs (76 atoms): 87 to 328 s each on 16 vCPUs (AMD EPYC, Intel Xeon)."]}